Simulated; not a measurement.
{"formula": "Gd3CCl3", "space_group": "I4_132", "property": "Raman spectrum", "method": {"name": "harmonic modes at Γ, from force constants by displacements in r²SCAN", "program": "The DFT code, with our own scripts for the modes and their symmetries", "known_error": "In our tests on 8 metals, half of 23 measured Raman lines were met within 2.1%, but three were 13 to 15% off."}, "notes": ["Only a few kinds of bond are examined in naming a mode's motion, so it may also stretch others.", "The lines' areas aren't calculated.", "The magnetic order has less symmetry than the atoms, and the modes are averaged over its domains, so any splitting that it causes is left out.", "Scattering by magnons is left out.", "The k-points can move a metal's low modes far: in our tests a denser mesh raised one by half in one metal, and made a large imaginary one real in another.", "The remaining notes are on the crystal's structure and ground state.", "Without a U, r²SCAN can turn an insulating oxide or halide with moments into a metal.", "r²SCAN can choose the wrong magnetic order in a metal."], "caution": "Some of these results are doubtful; see the notes after them.", "structure": {"cell": {"a": 10.79}, "sites": [["Gd", "24g", 0.125, 0.1073, 0.3573], ["C", "8a", 0.125, 0.125, 0.125], ["Cl", "24h", 0.125, 0.3823, 0.8677]], "relaxed_in": "r²SCAN", "starting_structure": "a measured one from the Crystallography Open Database"}, "values": {"lines_allowed_by_symmetry": 18, "strongest_line_cm-1": null, "strongest_line_percent_of_area": null, "strongest_line_efficiency_1e-9_per_cm_per_sr": null, "total_efficiency_1e-9_per_cm_per_sr": null, "lines": [{"frequency_cm-1": 81, "symmetry": "E", "kinetic_energy_and_motion": "Gd 85%"}, {"frequency_cm-1": 92, "symmetry": "T2", "kinetic_energy_and_motion": "Gd 84%"}, {"frequency_cm-1": 102, "symmetry": "E", "kinetic_energy_and_motion": "Gd 90%"}, {"frequency_cm-1": 105, "symmetry": "T2", "kinetic_energy_and_motion": "Gd 84%, Cl 15%"}, {"frequency_cm-1": 123, "symmetry": "T2", "kinetic_energy_and_motion": "Gd 95%"}, {"frequency_cm-1": 128, "symmetry": "E", "kinetic_energy_and_motion": "Gd 89%"}, {"frequency_cm-1": 136, "symmetry": "T2", "kinetic_energy_and_motion": "Gd 91%"}, {"frequency_cm-1": 158, "symmetry": "A1", "kinetic_energy_and_motion": "Gd 89%"}, {"frequency_cm-1": 167, "symmetry": "E", "kinetic_energy_and_motion": "Cl 98%"}, {"frequency_cm-1": 173, "symmetry": "T2", "kinetic_energy_and_motion": "Cl 90%"}, {"frequency_cm-1": 202, "symmetry": "T2", "kinetic_energy_and_motion": "Cl 90%"}, {"frequency_cm-1": 202, "symmetry": "E", "kinetic_energy_and_motion": "Cl 87%"}, {"frequency_cm-1": 208, "symmetry": "T2", "kinetic_energy_and_motion": "Cl 92%"}, {"frequency_cm-1": 217, "symmetry": "E", "kinetic_energy_and_motion": "Cl 80%, Gd 19%"}, {"frequency_cm-1": 223, "symmetry": "T2", "kinetic_energy_and_motion": "Cl 85%"}, {"frequency_cm-1": 226, "symmetry": "A1", "kinetic_energy_and_motion": "Cl 89%"}, {"frequency_cm-1": 351, "symmetry": "E", "kinetic_energy_and_motion": "C 95%; stretches Gd–C"}, {"frequency_cm-1": 361, "symmetry": "T2", "kinetic_energy_and_motion": "C 97%; stretches Gd–C"}], "optical_modes_by_where_symmetry_allows_them": {"Raman": "2A1 + 7E + 9T2", "infrared": "11T1", "neither Raman nor infrared": "5A2"}}, "ground_state": {"method": "r²SCAN", "program": "dft", "energy_above_hull_meV_per_atom": 0, "magnetic_order": "ferrimagnetic"}, "notes_on_the_results": {"notes": ["In r²SCAN the crystal has no gap, so any laser would be in resonance.", "A separate calculation of its harmonic spectrum, by frozen waves, found no imaginary mode at its own wavevectors.", "The remaining notes are on the crystal's structure and ground state.", "Learned potentials relaxed some other structures of this formula and put them higher, and DFT didn't calculate them, so one may still be lower.", "Its opposed Gd moments are equal, as in an antiferromagnet, and it counts as ferrimagnetic only because the cell that was calculated lacks the symmetry that relates their sites in the structure that is given.", "In its magnetic order, a distortion shifts atoms by up to 0.03 Å, which is averaged out in the structure that is given."]}, "run_times": {"this_property": ["r²SCAN finite-difference Γ-point phonons with their ground state (28 atoms, 175 k-points, spin-polarised): 2.2 h on 16 vCPUs (AMD EPYC)."]}}